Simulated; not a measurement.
{"formula": "ErMo(CN)8·4H2O", "space_group": "P4/nmm", "property": "Bader charges", "method": {"name": "r²SCAN+rVV10, with Bader's analysis of the density", "program": "our DFT code", "known_error": "In our tests on ten compounds of lanthanides with 4f in the core, our DFT code's charge on the lanthanide was 0.03 to 0.08 e higher than VASP's, and no other element's differed by more."}, "notes": ["A Bader charge is not an oxidation state: in a salt it's usually smaller, and in an alloy it also counts how the atoms share the space.", "Our own script averages the atoms' charges, and gives any maximum of the density on a bond between two like atoms of a non-metal or metalloid to those atoms.", "The remaining notes are on the crystal's structure and ground state.", "Er is calculated as trivalent, with its 4f electrons held in the core, so their moment and levels are left out. Its PAW file is pslibrary's, regenerated with an added f projector that was set by agreement with VASP.", "Without a U, the gap in r²SCAN+rVV10 of a compound with moments on an open d shell can be several times too narrow.", "r²SCAN+rVV10 can choose the wrong magnetic order, or give one to a crystal that really has none."], "values": {"mean_charges_e": {"Er": 2.34, "Mo": 2.06, "C": 0.84, "O": -1.26, "N": -1.39, "H": 0.64}, "mean_basin_volumes_Å3": {"Er": 12.5, "Mo": 9.9, "C": 10.3, "O": 18.2, "N": 21.1, "H": 1.9}}, "structure": {"origin_choice": 2, "cell": {"a": 10.398, "c": 7.657}, "sites": [["Er", "2c", 0.25, 0.25, 0.2926], ["Mo", "2a", 0.75, 0.25, 0], ["C", "8i", 0.25, 0.5526, 0.0802], ["C", "8i", 0.25, 0.6295, 0.7723], ["O", "8j", 0.1147, 0.1147, 0.4508], ["N", "8i", 0.25, 0.0524, 0.1298], ["N", "8i", 0.25, 0.5661, 0.6482], ["H", "16k", 0.0432, 0.1501, 0.5186]], "relaxed_in": "r²SCAN+rVV10", "starting_structure": "a measured one from the Crystallography Open Database"}, "ground_state": {"method": "r²SCAN+rVV10", "program": "our DFT code", "energy_above_hull_meV_per_atom": 380, "magnetic_order_without_4f_moments": "antiferromagnetic"}, "notes_on_the_results": {"notes": ["The basins leave out 13% of the cell, where the density is under 0.001 electrons per bohr³."]}, "run_times": {"this_property": ["Our DFT code, r²SCAN+rVV10 single point with Bader charges (60 atoms, 54 k-points, spin-polarised): 2.1 min on 16 vCPUs (AMD EPYC)."]}}